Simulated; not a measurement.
{"formula": "PtAgAu2Sn6", "space_group": "P2_1/c", "property": "orbital make-up of the electronic states", "method": {"name": "r²SCAN, with Löwdin's projections of the states", "program": "our DFT code", "known_error": "In our tests on 61 crystals, our DFT code and VASP agreed within 0.05 eV on a centre and 1 point on a share nine times in ten, but another choice of orbitals often changes a share by 10 to 60% of itself, and typically moves a centre by 0.1 eV, or by 0.3 for an early metal's d and 0.7 for a metal's p."}, "notes": ["Our DFT code projects the states on free atoms' orbitals, made orthogonal by Löwdin's method, and our own script averages over energy, so counts and shares are approximate.", "A shell's centre is the mean energy of the middle 80% of its filled states, over all its element's atoms, and its marks are the means around their 10% and 90% points. Its count includes its share of the bonds, so a formally empty shell has one too.", "Energies are from the Fermi level, and states are counted down to −12 eV, or −17 for Sn 5s and Sn 5p. A shell may have gaps between its marks, so its centre is a mean and needn't be a level. Weight in a distant band can pull a mark far out, and the centre too.", "Densities of states are of both spins, and are converged to about 5%, except beside narrow peaks and in dips. Those at the Fermi level are averaged over about 0.1 eV, so beside a steep edge they take in its tail.", "The rest of the states lies in shells that aren't named, such as most elements' outer s, or in no orbital, as between the atoms. Most metals' empty p shells aren't projected on, so their neighbours' counts and shares take in part of that weight.", "These states are calculated without spin–orbit coupling, which would split Au 5d, Pt 5d and Sn 5p.", "The remaining notes are on the crystal's structure and ground state.", "r²SCAN puts grey tin, the reference for Sn, about 0.1 eV per atom too far below white tin, the metal (against the real difference in Mehl et al., arXiv:2010.07168). So a metal's formation energy can be about 0.1 eV too high for each Sn atom, as our fit to measured intermetallics also finds, with a wide scatter. That changes its energy above the hull only where elemental Sn is a competing phase."], "structure": {"cell": {"a": 7.242, "b": 6.588, "c": 12.058, "beta": 125.02}, "sites": [["Pt", "2a", 0, 0, 0], ["Ag", "2d", 0.5, 0, 0.5], ["Au", "4e", 0.242, 0.1768, 0.7679], ["Sn", "4e", 0.072, 0.1461, 0.42], ["Sn", "4e", 0.2129, 0.6591, 0.3961], ["Sn", "4e", 0.4039, 0.5449, 0.736]], "relaxed_in": "r²SCAN", "starting_structure": "a calculated one from the Alexandria database"}, "values": {"filled_shells": {"Pt 5d": {"electrons_per_atom": 9.0, "centre_eV": -3.84, "lower_mark_eV": -5.7, "upper_mark_eV": -2.3}, "Ag 4d": {"electrons_per_atom": 9.7, "centre_eV": -5.46, "lower_mark_eV": -6.3, "upper_mark_eV": -4.4}, "Au 5d": {"electrons_per_atom": 9.6, "centre_eV": -5.02, "lower_mark_eV": -6.2, "upper_mark_eV": -3.6}, "Sn 5s": {"electrons_per_atom": 1.6, "centre_eV": -7.07, "lower_mark_eV": -9.8, "upper_mark_eV": -2.0}, "Sn 5p": {"electrons_per_atom": 2.5, "centre_eV": -3.28, "lower_mark_eV": -7.4, "upper_mark_eV": -0.6}}, "states_at_the_fermi_level_per_eV_per_atom": 0.36, "mean_states_per_eV_per_atom_in_ranges_from_the_fermi_level": {"−1.5 to 0 eV": 0.43, "−0.3 to 0 eV": 0.34, "0 to 0.3 eV": 0.36, "0 to 1.5 eV": 0.4}, "shares_at_the_fermi_level_percent": {"Sn 5p": 68, "Sn 5s": 12, "Pt 5d": 5, "Au 5d": 5, "Ag 4d": 2, "the rest": 10}, "states_at_the_fermi_level_per_eV_per_atom_of_its_element": {"Pt 5d": 0.18, "Ag 4d": 0.057, "Au 5d": 0.083, "Sn 5s": 0.069, "Sn 5p": 0.41}}, "ground_state": {"method": "r²SCAN", "program": "our DFT code", "energy_above_hull_meV_per_atom": 86, "magnetic_order": "none"}, "notes_on_the_results": {"notes": ["Within 1.5 eV of the Fermi level the density of states, per eV and atom and averaged over about 0.1 eV, is highest (0.52) at −1.15 eV. Within 1.5 eV of the Fermi level it is lowest (0.34) at −0.20 eV."]}, "run_times": {"this_property": ["Our DFT code, r²SCAN single point with density of states (20 atoms, 120 k-points, 630-point k-mesh for the density of states): 3.9 min on 16 vCPUs (Intel Xeon)."]}}